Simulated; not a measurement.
{"formula": "Ti2NiZn2", "space_group": "P4/nmm", "property": "relaxed structure and formation energy", "method": {"name": "r²SCAN", "program": "dft", "known_error": "On alloys and other crystals with few anions or none in our tests, it missed measured formation enthalpies by 0.05 eV per atom and volumes by 1.5% on average. Its competing phases and elements may have used any of our builds. Put on one zero, their energies agreed within 0.13 meV per atom in nine of ten, but about one magnetic run in fifty ended in another state."}, "notes": ["A learned potential took the relaxation's first steps, and DFT finished it. No distortion of lower symmetry was looked for, except any that an order of spins or orbitals brings, so the crystal may be unstable against one.", "The hull is built from a list of measured and predicted phases of these elements, in the same method. Most of those were relaxed by a learned potential and then loosely by DFT, which in a few left the potential's cell as it was.", "In our tests the cohesive energies of 22 transition metals missed by 0.4 eV per atom on average, and a compound carries its elements' errors in proportion.", "The states at the Fermi level are averaged over about 0.1 eV.", "A label such as Ti1 counts that element's sites, in the structure's order.", "The formation energy is relative to ω-Ti (lower in r²SCAN than its usual form), ferromagnetic fcc Ni and hcp Zn.", "Our list of phases has no other structure of this formula, so none was compared.", "r²SCAN can give a metal moments that are too large, or that the real one lacks, and can choose the wrong order."], "caution": "Some of these results are doubtful; see the notes after them.", "structure": {"origin_choice": 2, "cell": {"a": 2.938, "c": 16.453}, "sites": [["Ti", "2c", 0.25, 0.25, 0.0553], ["Ti", "2c", 0.25, 0.25, 0.6617], ["Ni", "2c", 0.25, 0.25, 0.8558], ["Zn", "2c", 0.25, 0.25, 0.2295], ["Zn", "2c", 0.25, 0.25, 0.4516]], "relaxed_in": "r²SCAN", "before_relaxation": {"source": "a calculated one, made by putting other elements into a structure from the Materials Project or the Crystallography Open Database and relaxing it with the learned potential PET-OMat", "space_group": "P4/nmm", "origin_choice": 2, "cell": {"a": 2.981, "c": 16.362}, "sites": [["Ti", "2c", 0.25, 0.25, 0.0554], ["Ti", "2c", 0.25, 0.25, 0.6629], ["Ni", "2c", 0.25, 0.25, 0.8567], ["Zn", "2c", 0.25, 0.25, 0.2299], ["Zn", "2c", 0.25, 0.25, 0.4501]]}}, "values": {"formation_energy_eV_per_atom": -0.266, "energy_above_hull_meV_per_atom": 74, "cohesive_energy_eV_per_atom": 3.66, "band_gap_eV": 0.0, "states_at_fermi_level_per_eV_per_atom": 0.54, "unenhanced_sommerfeld_coefficient_mJ_per_K2_per_mol_of_atoms": 1.28, "density_g_per_cm3": 6.67, "volume_Å3_per_atom": 14.2, "magnetic_order": "antiferromagnetic", "kind_of_order_is_decided_in_this_method": false, "net_moment_μB_per_formula_unit": 0.0, "dimensions_of_bonding": 3, "is_polar": false, "nearest_neighbours_Å": {"Ni–Zn": 2.51, "Ti–Ni": 2.54, "Zn–Zn": 2.62, "Ti–Zn": 2.74}, "neighbours": {"Ti1": "4 Ni at 2.54 Å, 8 Ti (4 at 2.76 and 4 at 2.94 Å) and 1 Zn at 2.87 Å", "Ti2": "8 Zn (4 at 2.74 and 4 at 2.79 Å) and 4 Ti at 2.94 Å", "Ni": "4 Zn at 2.51 Å, 4 Ti at 2.54 Å and 4 Ni at 2.94 Å", "Zn1": "4 Ni at 2.51 Å, 5 Ti (4 at 2.74 and 1 at 2.87 Å) and 4 Zn at 2.94 Å", "Zn2": "8 Zn (4 at 2.62 and 4 at 2.94 Å) and 4 Ti at 2.79 Å [cuboctahedron]"}, "lowest_mixture_of_other_formulas": [{"formula": "Ti5Ni2Zn4", "space_group": "Pbam", "share_of_atoms": 0.55, "formation_energy_eV_per_atom": -0.33, "structure_is_from": "Alexandria"}, {"formula": "TiNiZn", "space_group": "Cmcm", "share_of_atoms": 0.3, "formation_energy_eV_per_atom": -0.384, "structure_is_from": "Alexandria"}, {"formula": "TiZn2", "space_group": "P6_3/mmc", "share_of_atoms": 0.15, "formation_energy_eV_per_atom": -0.29, "structure_is_from": "the Materials Project"}], "energy_above_that_mixture_meV_per_atom": 74}, "notes_on_the_results": {"notes": ["The magnetic order is undecided, since the lowest states are too close to rank with confidence."]}, "run_times": {"relaxation_and_ground_state": ["r²SCAN single point, 6 runs (10 atoms): from 10 s (288 k-points, light settings) to 41 s (576 k-points, spin-polarised) on 4 vCPUs, summing to 2.4 min.", "r²SCAN single point, 7 runs (spin-polarised): from 13 s (20 atoms, 144 k-points, light settings) to 66 s (40 atoms, 108 k-points, light settings) on 16 vCPUs (AMD EPYC), summing to 3.5 min.", "r²SCAN relaxation (10 atoms, 324 k-points, spin-polarised, 5 steps): 16 s on 16 vCPUs (AMD EPYC).", "r²SCAN single point with band energies (20 atoms, 288 k-points, bands at 128 k-points, spin-polarised): 37 s on 16 vCPUs (AMD EPYC).", "Together these used 80 vCPU-minutes."]}}